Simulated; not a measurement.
{"formula": "BeCl2", "space_group": "Ibam", "property": "point defect", "of": {"defect": "O on Cl's site"}, "method": {"name": "DD-RSH-CAM supercell at one k-point, with the atoms held where r²SCAN+rVV10 left them after a search in PBEsol, and corrected for its size", "program": "VASP 6.6.1, with our DFT code for the band gap and the permittivities, and pydefect 0.10.1 for the correction", "known_error": "Four deep acceptors' levels were 0.4 to 1.2 eV deeper than measured."}, "notes": ["Charges from +1 to −1 were calculated, in a supercell of 48 atoms whose images lie 10.4 Å apart. There, at one mean-value k-point, away from Γ, VASP relaxed ten defect structures with PBEsol, and then, with r²SCAN+rVV10, the best at each charge that the defect held. A relaxation stops, often at its first step in the second functional, once it is predicted to gain under 4 meV more in the first or 8 meV in the second, and that gain is counted. One that runs out of steps may have up to 50 meV left. The size correction (after Kumagai and Oba) uses a static permittivity of 3.0 to 4.8 by axis.", "The remaining notes are on the crystal's structure and ground state.", "A real form can lie above another if it is made at high pressure or temperature. DFT can also misrank two forms, as r²SCAN puts rutile above anatase, and hcp Co above bcc.", "The gap of a halide in r²SCAN+rVV10 is typically 25 to 35% too narrow, by our tests."], "caution": "Some of these results are doubtful; see the notes after them.", "structure": {"cell": {"a": 5.155, "b": 9.693, "c": 5.204}, "sites": [["Be", "4a", 0, 0, 0.25], ["Cl", "8j", 0.2129, 0.1135, 0]], "relaxed_in": "r²SCAN+rVV10", "starting_structure": "a measured one from the Crystallography Open Database"}, "values": {"host_band_gap_eV": 10.14, "stable_charges": [1, 0, -1], "transition_levels": [{"charges": "+1/0", "above_valence_band_eV": 2.48, "below_conduction_band_eV": 7.66}, {"charges": "0/-1", "above_valence_band_eV": 4.11, "below_conduction_band_eV": 6.03}]}, "ground_state": {"method": "r²SCAN+rVV10", "program": "our DFT code", "energy_above_hull_meV_per_atom": 16, "magnetic_order": "none"}, "notes_on_the_results": {"notes": ["VASP then ran DD-RSH-CAM on three of the defect's structures and on the perfect cell, with the atoms held. Those are the states that were stable in r²SCAN or might become so, and the hybrid hasn't tested any other charge. The valence-band top is the perfect cell's highest level, moved by r²SCAN's step from its k-point to the true top, and the gap of 10.1 eV is DD-RSH-CAM's by our DFT code. DD-RSH-CAM's share of exact exchange falls from 100% at short range to 38% at long range, which is the inverse of the crystal's electronic permittivity, and is half way between at 0.4 Å.", "As the Fermi level rises through the gap, the defect's charge goes from +1 to 0, then −1. (+1/0) lies 2.48 eV above the valence-band top and 7.66 eV below the conduction-band bottom. (0/−1) lies 4.11 eV above the valence-band top and 6.03 eV below the conduction-band bottom.", "Counting from the valence-band top, the study from r²SCAN+rVV10's energies, in HSE06's gap of 7.9 eV, has (+1/0) at 1.33 eV; (0/−1) at 2.60 eV. That puts (+1/0) 6.52 eV and (0/−1) 5.25 eV below HSE06's conduction-band bottom.", "At a charge of −1, it has 2 Be at 1.47 Å, where Cl had 2 Be at 2.03 Å, and lies 0.4 Å off the site. At a charge of 0, with one unpaired electron and 69% of the atoms' spin on one O, it has 2 Be at 1.50 Å, where Cl had 2 Be at 2.03 Å, and lies 0.9 Å off the site. At a charge of +1, it has 2 Be at 1.50 Å, where Cl had 2 Be at 2.03 Å, and lies 2.0 Å off the site, and one Cl atom has moved 0.8 Å away from the defect's site.", "At a charge of +1, DD-RSH-CAM leaves a force of 1.7 eV/Å, net of any in the perfect cell, on an atom, so that state might gain up to some tenths of an eV by relaxing.", "At a charge of +1 it has moved so far that it is really an interstitial beside a vacancy. Only the nearest neighbours are listed, so longer bonds may be left out.", "The remaining notes are on the crystal's structure and ground state.", "The crystal lies 16 meV per atom above another structure of this formula, a measured one (COD 1526854) in space group I4_1/acd."]}, "run_times": {"this_property": ["Our DFT code, r²SCAN DFPT permittivity and Born charges with their ground state (6 atoms, 75 k-points, further k-points of its own for the field's response): 12 s on 4 vCPUs (AMD EPYC).", "Our DFT code, RPA@r²SCAN dielectric matrix at one q-point with its ground state (6 atoms, 9 k-points, 1,167 empty bands, 150 eV screening cutoff): 18 s on 16 vCPUs (Intel Xeon).", "Our DFT code, DD-RSH-CAM single point (6 atoms, 48 k-points): 22 s on 16 vCPUs (Intel Xeon).", "Our DFT code, DD-RSH-CAM's screened stand-in single point with band energies (6 atoms, 48 k-points, bands at 2 k-points): 16 s on 16 vCPUs (Intel Xeon).", "Our DFT code, r²SCAN single point, 2 runs (6 atoms): 5 s (75 k-points) and 6 s (300 k-points) on 4 vCPUs (AMD EPYC).", "Our DFT code, r²SCAN single point with band energies, 2 runs (6 atoms, 75 k-points): 5 s (bands at 11 k-points) and 6 s (bands at 96 k-points) on 4 vCPUs (AMD EPYC).", "Our DFT code, HSE06 single point with band energies (6 atoms, 48 k-points, bands at 2 k-points): 14 s on 16 vCPUs (Intel Xeon).", "Our DFT code, r²SCAN single point with band energies (6 atoms, 128 k-points, bands at 4 k-points): 6 s on 4 vCPUs (Intel Xeon).", "Our DFT code, r²SCAN DFPT Γ-point phonons, permittivity and Born charges with their ground state (6 atoms, 75 k-points, further k-points of its own for the field's response): 11 s on 4 vCPUs (AMD EPYC).", "pydefect, finite-size charge corrections, 11 runs: 2 to 3 s each on 4 vCPUs, summing to 26 s.", "Its runs, timed or not, include those on the perfect crystal, and the semilocal search for the defect's structures."]}}